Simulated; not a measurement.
{"series": "Guests put into the same voids of amorphous W₂N, in which only the guest changes", "guest": "Ga", "host": "amorphous W₂N", "what": "One extra Ga atom, put in turn into each cell's roomiest void and the roomiest that lies 4.5 Å or more from that, and the lowest way that was found out of the place in which it comes to rest. That can be the site of a host atom, which it has pushed away. These are single hops, often uphill or with neighbours moving too, and not a path across the film.", "method": "Plane-wave PAW DFT in our DFT code, in neutral cells at the host's own lattice, with a Gaussian smearing of 0.1 eV and no vibrational terms. r²SCAN relaxed the atoms to about 0.025 eV/Å, and ran climbing-image elastic bands to 0.06, at the one k-point (¼, ¼, ¼) and without the program's default test that a top has only one unstable direction. Its energies are single points with a search for lower electronic states, on a shifted 2×2×2 mesh, with a smooth cutoff centred on 510 eV, and are extrapolated to no smearing. PBEsol and RPBE have the same structures, scaled to the host's volume in that functional, with no relaxation or search of their own, so a very low barrier can come out negative. They start from r²SCAN's state, or for a foreign guest from V to Ni afresh, with a moment on it.", "search": "The learned potential PET-MAD-S 1.6 let the guest fall, up to six times, to any lower state that it found within 2 Å or behind a barrier under 0.3 eV. It then pulled it in up to 16 directions until it rested in a well 2 Å or more away, and relaxed up to six of those paths. r²SCAN ran up to four of the lowest. From r²SCAN's start, another learned potential then made bands to up to 32 points around the guest, and r²SCAN ran up to three of the lowest. Where r²SCAN met a lower start, both searches proposed again from there, for up to six rounds in all. r²SCAN's lowest band from the last start that moves the guest 1.8 Å or more is given, with any that ends in a well preferred.", "definitions": "The solution energy is the cell's with the guest, less the host's and that of an atom of the guest's element. Where the host relaxed to a lower state once the guest was taken out, that state is the reference (host_settled_by_eV). The barrier is the path's top over its start, and the top over the element is the sum of those two. Any settling of the glass along the path counts in its top and end. An element's reference is its crystal, relaxed in each functional: orthorhombic (α) Ga. A rate is (kT/h) exp(−barrier/kT), with that prefactor assumed, for a guest that is already at the start. It ignores the hop back, and so is no rate of diffusion. Neighbours lie within 0.45 Å of the sum of the two covalent radii. Charges and volumes are Bader's, and are null where the program warned of unstable basins at or beside the guest, and for Be, whose charges proved erratic. Moments are Hirshfeld's, and in a host that is otherwise no magnet a small one on the cell alone may be an artefact. atoms_near lists those within 3.6 Å of the guest, by their x, y and z from it in Å. band is at the one k-point, and gives each image's distance of the guest from its start in Å, and its energy in eV. Of the other bands, an unfinished one was usually stopped as too high, so its top is no saddle, and one to no well ends under 0.05 eV below its top. band's_warnings are the program's own codes. estimated_change_at_a_relaxed_volume_eV comes from the pressures and the bulk modulus, and isn't included in any value.", "lab_check": "This missed its check. It rests on three loose measurements of Cu's activation energy, with a mark of 25% on average. The last probably includes the energy of solution, and our mean top over the element is 58% under it. We found no value that we could use for amorphous Ta–N, Ta–Si–N, Ti–Si–N, W–N or a carbide. In 32 scored cases in metallic glasses the same barrier was on average 53% off, and too low in all. So these single hops' barriers and rates shouldn't be taken for those of long-range diffusion. No solution energy was checked.", "known_errors": "Sites differ, so in nitrides and carbides a case's mean solution energy has a standard error of about 0.24 eV (34% of its typical size), and its mean barrier one of 0.23 eV (18%). In other hosts those are 0.16 eV (26%) and 0.18 eV (16%). A missed path leaves a barrier too high, and a missed site leaves a solution energy too high and usually its barrier too low. A settling of the glass that no run exposed counts as binding, and leaves a solution energy too low. The later rounds of the search lowered the first round's top by over 0.1 eV in 161 of 791 voids. In 5% of hops the motion across the top is chiefly the host's, so the barrier of the guest's own step may differ. In 15 cases, a search twice as hard from another seed moved 90 solution energies by a mean of 0.24 eV (31% of their mean size): 22 down and 14 up by over 0.1 eV, and at worst by 2.0. It moved 88 barriers by a mean of 0.29 eV (22% of their mean size): 22 down and 24 up by over 0.1 eV, and at worst by 2.5. It moved those 15 cases' mean barriers by a mean of 0.16 eV (12% of their mean size). Going from the one k-point to the mesh moved 1309 barriers of voids and vacancies by a mean of 0.05 eV (5% of their mean size), and a 3×3×3 mesh then moved 16 voids' barriers by a mean of 0.02 eV (1% of their mean size). VASP's r²SCAN, on the same structures, differed from 23 barriers by a mean of 0.005 eV (0.5% of their mean size). The test of a top's order left 13 voids' barriers unchanged, 12 of them in metallic glasses. Three more, in trial cells of nitrides, gave no comparison, as the repeat found a lower start. No larger cell was tried.", "the_host": {"cells": "3 periodic cells with no surface, chosen from four or five for a low energy and no strong Bragg peak, though so small a cell can be partly ordered or demixed. Learned potentials quenched them from the melt (PET-MAD-S 1.6 at about 300 K/ps), with springs to keep hot anions from pairing. The learned PET-MAD-S 1.6 annealed each briefly and kept whichever of 520 or more local disturbances, swaps of unlike atoms among them, lowered it, and r²SCAN relaxed it to about zero stress. Such a glass can still settle further, and a deposited film can be more porous, less pure or crystalline.", "atoms_in_a_cell": {"N": 36, "W": 72}, "in_r²SCAN_without_spin": {"density_g_cm3": 16.05, "one_cell's_rough_bulk_modulus_GPa": 280, "states_at_the_Fermi_level_per_eV_and_atom": 0.44, "mean_Bader_charges_e": {"N": -1.51, "W": 0.76}}}, "over_the_voids": {"solution_energy_eV": {"count": 6, "mean": {"PBEsol": 0.11, "RPBE": 0.48}, "r²SCAN's_standard_error": 0.15, "methods'_agreement_beyond_0.05_eV": {"on_each_member's_sign": {"agree": 3, "disagree": 2, "too_close_to_tell": 1}, "on_each_pair's_order": {"agree": 13, "disagree": 1, "too_close_to_tell": 1}}}, "barrier_eV": {"count": 6, "mean": {"r²SCAN": 1.11, "PBEsol": 1.05, "RPBE": 0.93}, "r²SCAN's_range": [0.31], "r²SCAN's_standard_error": 0.26, "methods'_agreement_beyond_0.05_eV": {"on_each_member's_sign": {"agree": 6, "disagree": 0}, "on_each_pair's_order": {"agree": 12, "disagree": 2, "too_close_to_tell": 1}}}, "top_over_the_element_eV": {"count": 6, "mean": {"r²SCAN": 1.41, "PBEsol": 1.16, "RPBE": 1.41}, "r²SCAN's_range": [2.3], "r²SCAN's_standard_error": 0.39, "methods'_agreement_beyond_0.05_eV": {"on_each_member's_sign": {"agree": 4, "disagree": 2}, "on_each_pair's_order": {"agree": 12, "disagree": 1, "too_close_to_tell": 2}}}}, "voids": [{"cell": 1, "solution_energy_eV": {"r²SCAN": 0.29, "PBEsol": -0.19, "RPBE": 0.47}, "barrier_eV": {"r²SCAN": 0.92, "PBEsol": 1.12, "RPBE": 0.84}, "top_over_the_element_eV": {"r²SCAN": 1.21, "PBEsol": 0.93, "RPBE": 1.32}, "end_over_start_eV": {"r²SCAN": 0.79, "PBEsol": 1.04, "RPBE": 0.78}, "log10_of_the_hop's_rate_per_s": {"100 °C": {"r²SCAN": 0.5, "PBEsol": -2.2, "RPBE": 1.5, "spread": 3.7}, "400 °C": {"r²SCAN": 6.3, "PBEsol": 4.8, "RPBE": 6.8, "spread": 2.0}}, "in_r²SCAN": {"start's_distance_from_the_void_Å": 0.1, "at_the_start": {"neighbours": {"N": {"count": 2, "shortest_Å": 1.97, "mean_Å": 2.17}, "W": {"count": 8, "shortest_Å": 2.7, "mean_Å": 2.9}}, "charge_e": 0.68, "volume_Å³": 12.1, "moment_μB": 0.0}, "host_atoms_displaced_over_1_Å_at_the_start": {}, "rise_in_the_cell's_pressure_on_insertion_GPa": 0.34, "estimated_change_at_a_relaxed_volume_eV": {"solution_energy": 0.0, "barrier": -0.03}, "at_the_top": {"neighbours": {"N": {"count": 1, "shortest_Å": 1.92, "mean_Å": 1.92}, "W": {"count": 7, "shortest_Å": 2.58, "mean_Å": 2.95}}, "charge_e": 0.69, "volume_Å³": 13.3, "moment_μB": 0.0}, "moving_most_across_the_top": "the guest", "at_the_end": {"neighbours": {"N": {"count": 2, "shortest_Å": 2.01, "mean_Å": 2.18}, "W": {"count": 9, "shortest_Å": 2.7, "mean_Å": 2.89}}, "charge_e": 0.52, "volume_Å³": 12.9, "moment_μB": 0.0}, "jump_Å": 2.04, "neighbours_left_behind": 5, "other_atoms_that_moved_over_1_Å": [], "band": [[0.0, 0.0], [0.0, 0.05], [0.2, 0.24], [0.5, 0.5], [0.8, 0.77], [1.3, 0.98], [2.0, 0.79], [2.0, 0.82]], "band's_warnings": ["neb_end_point"], "other_bands'_tops_eV": ["1.59", "1.67", "1.82 (unfinished)", "1.15 (unfinished)"], "moved_with_spin": false, "rise_in_the_cell's_pressure_from_start_to_top_GPa": 1.09}}, {"cell": 1, "doubts": ["Some of these results are doubtful; see the notes after them."], "solution_energy_eV": {"PBEsol": -0.49, "RPBE": 0.03}, "barrier_eV": {"r²SCAN": 0.31, "PBEsol": 0.35, "RPBE": 0.23}, "top_over_the_element_eV": {"PBEsol": -0.15, "RPBE": 0.26}, "end_over_start_eV": {"r²SCAN": 0.31, "PBEsol": 0.24, "RPBE": 0.21}, "log10_of_the_hop's_rate_per_s": {"100 °C": {"r²SCAN": 8.7, "PBEsol": 8.2, "RPBE": 9.8, "spread": 1.6}, "400 °C": {"r²SCAN": 10.8, "PBEsol": 10.6, "RPBE": 11.4, "spread": 0.8}}, "host_settled_by_eV": {"r²SCAN": 1.47}, "in_r²SCAN": {"start's_distance_from_the_void_Å": 0.2, "at_the_start": {"neighbours": {"N": {"count": 3, "shortest_Å": 2.06, "mean_Å": 2.19}, "W": {"count": 6, "shortest_Å": 2.53, "mean_Å": 2.74}}, "charge_e": 0.57, "volume_Å³": 12.6, "moment_μB": 0.0}, "host_atoms_displaced_over_1_Å_at_the_start": {"N": 3, "W": 2}, "rise_in_the_cell's_pressure_on_insertion_GPa": 0.99, "estimated_change_at_a_relaxed_volume_eV": {"solution_energy": -0.02, "barrier": -0.03}, "at_the_top": {"neighbours": {"N": {"count": 1, "shortest_Å": 1.97, "mean_Å": 1.97}, "W": {"count": 7, "shortest_Å": 2.54, "mean_Å": 2.8}}, "charge_e": 0.38, "volume_Å³": 13.5, "moment_μB": 0.0, "atoms_near": "N 1.02 1.33 1.03; W -1.28 -1.94 -1.03; W 2.17 1.17 -0.72; W -2.28 -0.03 1.21; W 1.69 -1.84 -0.80; N -0.80 0.12 2.55; N -1.66 -2.00 0.93; N -1.59 -0.44 -2.43; W -0.51 2.71 1.22; W 0.33 -0.45 -2.98; N -0.85 2.76 -1.00; W 0.97 0.55 3.05; N 0.21 -2.53 -2.14; W -2.59 2.14 -0.36; N 3.27 -0.46 -0.85; N 1.28 -3.24 0.55"}, "moving_most_across_the_top": "the guest", "at_the_end": {"neighbours": {"N": {"count": 2, "shortest_Å": 2.19, "mean_Å": 2.22}, "W": {"count": 7, "shortest_Å": 2.59, "mean_Å": 2.78}}, "charge_e": 0.45, "volume_Å³": 12.6, "moment_μB": 0.0}, "jump_Å": 2.17, "neighbours_left_behind": 5, "other_atoms_that_moved_over_1_Å": [], "band": [[0.0, 0.0], [0.1, 0.03], [0.4, 0.13], [0.8, 0.28], [1.3, 0.33], [1.6, 0.3], [2.2, 0.21]], "other_bands'_tops_eV": ["0.33", "2.57 (unfinished)", "2.61 (unfinished)", "2.76 (unfinished)", "3.78 (unfinished)", "4.36 (unfinished)"], "moved_with_spin": false, "rise_in_the_cell's_pressure_from_start_to_top_GPa": 0.68}, "notes_on_the_results": {"doubts": ["The end lies under 0.05 eV below the top, on the band or in the single points, so the guest may fall straight back.", "The host settled by 1.5 eV around this guest, so its cell is no longer quite the one that other guests met."]}}, {"cell": 2, "solution_energy_eV": {"r²SCAN": 0.04, "PBEsol": -0.43, "RPBE": 0.14}, "barrier_eV": {"r²SCAN": 0.48, "PBEsol": 0.28, "RPBE": 0.29}, "top_over_the_element_eV": {"r²SCAN": 0.52, "PBEsol": -0.15, "RPBE": 0.43}, "end_over_start_eV": {"r²SCAN": -0.34, "PBEsol": -0.32, "RPBE": -0.36}, "log10_of_the_hop's_rate_per_s": {"100 °C": {"r²SCAN": 6.4, "PBEsol": 9.1, "RPBE": 9.0, "spread": 2.7}, "400 °C": {"r²SCAN": 9.5, "PBEsol": 11.1, "RPBE": 11.0, "spread": 1.6}}, "host_settled_by_eV": {"r²SCAN": 0.17}, "in_r²SCAN": {"start's_distance_from_the_void_Å": 1.0, "at_the_start": {"neighbours": {"N": {"count": 2, "shortest_Å": 2.18, "mean_Å": 2.21}, "W": {"count": 7, "shortest_Å": 2.55, "mean_Å": 2.83}}, "charge_e": 0.27, "volume_Å³": 14.1, "moment_μB": 0.0}, "host_atoms_displaced_over_1_Å_at_the_start": {"N": 5}, "rise_in_the_cell's_pressure_on_insertion_GPa": 1.16, "estimated_change_at_a_relaxed_volume_eV": {"solution_energy": -0.06, "barrier": 0.0}, "at_the_top": {"neighbours": {"N": {"count": 1, "shortest_Å": 2.35, "mean_Å": 2.35}, "W": {"count": 8, "shortest_Å": 2.56, "mean_Å": 2.87}}, "charge_e": 0.18, "volume_Å³": 14.0, "moment_μB": 0.0}, "moving_most_across_the_top": "the guest", "at_the_end": {"neighbours": {"W": {"count": 8, "shortest_Å": 2.59, "mean_Å": 2.7}}, "charge_e": -0.31, "volume_Å³": 15.2, "moment_μB": 0.0}, "jump_Å": 1.93, "neighbours_left_behind": 6, "other_atoms_that_moved_over_1_Å": ["N 1.3"], "band": [[0.0, 0.0], [0.1, 0.08], [0.4, 0.26], [0.7, 0.43], [1.2, 0.57], [1.4, 0.49], [1.7, 0.21], [1.8, -0.17], [1.9, -0.3]], "other_bands'_tops_eV": ["2.84", "3.41 (unfinished)"], "moved_with_spin": false, "rise_in_the_cell's_pressure_from_start_to_top_GPa": -0.05}}, {"cell": 2, "solution_energy_eV": {"r²SCAN": 0.64, "PBEsol": 1.07, "RPBE": 0.86}, "barrier_eV": {"r²SCAN": 1.67, "PBEsol": 1.16, "RPBE": 1.31}, "top_over_the_element_eV": {"r²SCAN": 2.3, "PBEsol": 2.23, "RPBE": 2.18}, "end_over_start_eV": {"r²SCAN": 1.45, "PBEsol": 0.94, "RPBE": 1.17}, "log10_of_the_hop's_rate_per_s": {"100 °C": {"r²SCAN": -9.6, "PBEsol": -2.7, "RPBE": -4.9, "spread": 6.9}, "400 °C": {"r²SCAN": 0.7, "PBEsol": 4.5, "RPBE": 3.3, "spread": 3.8}}, "in_r²SCAN": {"start's_distance_from_the_void_Å": 3.0, "at_the_start": {"neighbours": {"N": {"count": 1, "shortest_Å": 1.95, "mean_Å": 1.95}, "W": {"count": 7, "shortest_Å": 2.45, "mean_Å": 2.68}}, "charge_e": 0.16, "volume_Å³": 13.1, "moment_μB": 0.0}, "host_atoms_displaced_over_1_Å_at_the_start": {"N": 1}, "rise_in_the_cell's_pressure_on_insertion_GPa": 4.34, "estimated_change_at_a_relaxed_volume_eV": {"solution_energy": -0.31, "barrier": 0.08}, "at_the_top": {"neighbours": {"N": {"count": 4, "shortest_Å": 2.08, "mean_Å": 2.29}, "W": {"count": 8, "shortest_Å": 2.43, "mean_Å": 2.84}}, "charge_e": 0.56, "volume_Å³": 11.7, "moment_μB": 0.0}, "moving_most_across_the_top": "W, 2.5 Å from the guest", "at_the_end": {"neighbours": {"N": {"count": 3, "shortest_Å": 2.18, "mean_Å": 2.2}, "W": {"count": 8, "shortest_Å": 2.45, "mean_Å": 2.84}}, "charge_e": 0.57, "volume_Å³": 11.5, "moment_μB": 0.0}, "jump_Å": 2.62, "neighbours_left_behind": 5, "other_atoms_that_moved_over_1_Å": [], "band": [[0.0, 0.0], [0.1, 0.24], [0.7, 0.71], [1.4, 1.13], [2.2, 1.49], [2.6, 1.65], [2.6, 1.55]], "other_bands'_tops_eV": ["2.28", "1.60 (to no well)", "1.87 (to no well)", "1.87 (unfinished)"], "proposed_paths_that_gave_no_band": 1, "moved_with_spin": false, "rise_in_the_cell's_pressure_from_start_to_top_GPa": -0.6}}, {"cell": 3, "solution_energy_eV": {"PBEsol": 0.51, "RPBE": 0.93}, "barrier_eV": {"PBEsol": 1.52, "RPBE": 1.32}, "top_over_the_element_eV": {"PBEsol": 2.03, "RPBE": 2.25}, "end_over_start_eV": {"PBEsol": 1.27, "RPBE": 0.98}, "log10_of_the_hop's_rate_per_s": {"100 °C": {"r²SCAN": -7.0, "PBEsol": -7.6, "RPBE": -4.9, "spread": 2.7}, "400 °C": {"r²SCAN": 2.1, "PBEsol": 1.8, "RPBE": 3.3, "spread": 1.5}}, "in_r²SCAN": {"start's_distance_from_the_void_Å": 0.8, "at_the_start": {"neighbours": {"N": {"count": 2, "shortest_Å": 2.08, "mean_Å": 2.17}, "W": {"count": 7, "shortest_Å": 2.47, "mean_Å": 2.75}}, "charge_e": 0.32, "volume_Å³": 13.2, "moment_μB": 0.0}, "host_atoms_displaced_over_1_Å_at_the_start": {"N": 1}, "rise_in_the_cell's_pressure_on_insertion_GPa": 2.1, "estimated_change_at_a_relaxed_volume_eV": {"solution_energy": -0.08, "barrier": -0.1}, "at_the_top": {"neighbours": {"N": {"count": 2, "shortest_Å": 2.01, "mean_Å": 2.13}, "W": {"count": 7, "shortest_Å": 2.46, "mean_Å": 2.82}}, "charge_e": 0.48, "volume_Å³": 12.4, "moment_μB": 0.0}, "moving_most_across_the_top": "the guest", "at_the_end": {"neighbours": {"N": {"count": 2, "shortest_Å": 2.08, "mean_Å": 2.21}, "W": {"count": 7, "shortest_Å": 2.5, "mean_Å": 2.68}}, "charge_e": 0.36, "volume_Å³": 12.1, "moment_μB": 0.0}, "jump_Å": 3.29, "neighbours_left_behind": 7, "other_atoms_that_moved_over_1_Å": ["N 1.9", "W 1.1"], "band": [[0.0, 0.0], [0.7, 0.35], [1.1, 0.45], [1.4, 0.93], [1.5, 1.37], [1.5, 0.92], [1.6, 1.07], [1.6, 1.15], [1.7, 1.07], [2.5, 1.41], [3.3, 1.08]], "other_bands'_tops_eV": ["2.15 (unfinished)", "2.20 (unfinished)", "2.20 (unfinished)", "3.06 (unfinished)"], "moved_with_spin": false, "rise_in_the_cell's_pressure_from_start_to_top_GPa": 1.12}}, {"cell": 3, "took_the_site_of_a_host_atom": "N", "solution_energy_eV": {"PBEsol": 0.17, "RPBE": 0.44}, "barrier_eV": {"PBEsol": 1.9, "RPBE": 1.61}, "top_over_the_element_eV": {"PBEsol": 2.08, "RPBE": 2.05}, "end_over_start_eV": {"PBEsol": 0.43, "RPBE": 0.24}, "log10_of_the_hop's_rate_per_s": {"100 °C": {"r²SCAN": -11.3, "PBEsol": -12.8, "RPBE": -8.8, "spread": 4.0}, "400 °C": {"r²SCAN": -0.2, "PBEsol": -1.1, "RPBE": 1.1, "spread": 2.2}}, "in_r²SCAN": {"start's_distance_from_the_void_Å": 1.7, "at_the_start": {"neighbours": {"N": {"count": 1, "shortest_Å": 2.16, "mean_Å": 2.16}, "W": {"count": 8, "shortest_Å": 2.53, "mean_Å": 2.72}}, "charge_e": -0.01, "volume_Å³": 13.1, "moment_μB": 0.0, "atoms_near": "N 0.12 2.04 0.68; W 1.27 -1.74 1.32; W 2.15 -0.63 -1.20; W -1.87 1.77 -0.29; W -1.65 -1.42 1.45; W 1.19 2.08 -1.07; W -2.04 -0.99 -1.36; N 1.08 -2.47 -0.61; N -2.83 -0.04 0.27; W 2.28 1.26 1.49; N 1.06 0.71 -2.82; N -0.10 -1.32 2.81; W -0.98 1.04 -2.86; N -0.61 -1.91 -2.65; N -2.00 -2.71 -0.13; W -0.97 2.18 2.50"}, "host_atoms_displaced_over_1_Å_at_the_start": {"N": 1, "W": 1}, "rise_in_the_cell's_pressure_on_insertion_GPa": 3.2, "estimated_change_at_a_relaxed_volume_eV": {"solution_energy": -0.17, "barrier": -0.17}, "at_the_top": {"neighbours": {"N": {"count": 1, "shortest_Å": 2.26, "mean_Å": 2.26}, "W": {"count": 7, "shortest_Å": 2.32, "mean_Å": 2.76}}, "charge_e": 0.12, "volume_Å³": 13.3, "moment_μB": 0.0, "atoms_near": "N 1.48 0.46 -1.65; W -1.98 -1.19 -0.27; W 2.27 -0.84 -0.09; W 1.37 2.00 0.17; W -1.70 1.61 0.97; N 0.20 1.80 1.95; N -0.71 -2.30 -1.49; N 1.16 -2.62 0.55; N -2.66 -0.22 1.43; W 0.65 -1.29 -2.79; W -2.23 0.88 -2.08; W 1.34 -1.78 2.42; W -1.61 -1.62 2.55; W -0.65 3.10 -1.61"}, "moving_most_across_the_top": "the guest", "at_the_end": {"neighbours": {"N": {"count": 1, "shortest_Å": 2.12, "mean_Å": 2.12}, "W": {"count": 9, "shortest_Å": 2.49, "mean_Å": 2.76}}, "charge_e": 0.02, "volume_Å³": 12.8, "moment_μB": 0.0}, "jump_Å": 3.33, "neighbours_left_behind": 5, "other_atoms_that_moved_over_1_Å": ["N 1.9", "W 1.7", "N 1.0"], "band": [[0.0, 0.0], [0.2, 0.67], [0.2, 0.53], [0.1, 0.19], [1.2, 1.77], [2.2, 0.77], [2.3, 0.83], [2.9, 1.16], [3.7, 1.24], [3.7, 1.14], [3.3, 0.14]], "other_bands'_tops_eV": ["1.85", "2.12", "1.97 (unfinished)", "2.21 (unfinished)", "2.75 (unfinished)", "2.76 (unfinished)"], "moved_with_spin": false, "rise_in_the_cell's_pressure_from_start_to_top_GPa": 1.36}}], "run_times": ["a search for paths on the learned potential PET-MAD-S 1.6 (109 atoms): 6,034 s on 16 vCPUs (AMD EPYC).", "r²SCAN relaxations and elastic bands in our DFT code, for a guest in a void, 17 runs (109 atoms): 610 to 4,366 s each on 16 vCPUs (AMD EPYC, AMD EPYC 9755, Intel Xeon, Intel Xeon 6975P-C, Intel Xeon Platinum 8488C).", "searches for saddles and their ends with a learned potential, and not DFT, 7 runs (109 atoms): 30 to 75 s each on one shared H100.", "searches for lower electronic states, and single points in r²SCAN, PBEsol and RPBE, in our DFT code, 5 runs (108 to 109 atoms): 1,344 to 4,982 s each on 16 vCPUs (AMD EPYC 9755, Intel Xeon).", "a search for paths on the learned potential PET-MAD-S 1.6, 4 runs (109 atoms): 1,573 to 2,030 s each on 4 vCPUs (AMD EPYC).", "searches for lower electronic states, and single points in r²SCAN, PBEsol and RPBE, in our DFT code, 3 runs (108 to 109 atoms): 33 to 132 s each on one H100.", "r²SCAN relaxation of an element's crystal in our DFT code (4 atoms): 23 s on 8 vCPUs (AMD EPYC).", "PBEsol relaxation of an element's crystal in our DFT code (4 atoms): 18 s on 8 vCPUs (AMD EPYC).", "RPBE relaxation of an element's crystal in our DFT code (4 atoms): 18 s on 8 vCPUs (AMD EPYC).", "searches for lower electronic states, and single points in r²SCAN, PBEsol and RPBE, in our DFT code, 3 runs (108 atoms): 32 to 42 s each on one H200."]}